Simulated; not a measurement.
{"formula": "LiScAs2O7", "space_group": "C2", "property": "phonon spectrum", "method": {"name": "harmonic phonons by finite displacements in r²SCAN", "program": "Our DFT code for the forces and phonopy 4.13 for the interpolation, with our own scripts for the force constants and sums", "known_error": "In our tests of r²SCAN, 11 of 136 crystals with a measured structure had an imaginary mode, and in 7 crystals whose lowest mode was at 20i to 73i cm⁻¹, VASP's lay within 9 cm⁻¹ of it."}, "notes": ["The force constants are from frozen waves at 6 distinct wavevectors, on a superlattice that is at least 9 Å across.", "The LO–TO splitting is from Born charges and ε∞ found by perturbation theory in our DFT code with r²SCAN.", "The optical frequencies at Γ are without the shift of the longitudinal modes.", "The zone's boundary is listed only where a wave doubles the cell.", "The dispersion's lines are in the reciprocal axes of the conventional cell, and run from Γ up to the wave that doubles the primitive cell. A point with * is interpolated, which is least sure for the lowest branches, and can make a real mode imaginary. At ζ = 0 the longitudinal modes have their shift for that direction. On a superlattice under 10 Å across, a low mode with * can be off by half or more, as one was in our test of HfVGe.", "A negative frequency is an imaginary one.", "Wavevectors q are in the reciprocal axes of the conventional cell. After ≡ comes the shortest equivalent one.", "The remaining notes are on the crystal's structure and ground state.", "The gap in r²SCAN is typically 20 to 30% too narrow, by our tests."], "caution": "Some of these results are doubtful; see the notes after them.", "values": {"has_imaginary_modes": true, "most_imaginary_frequency_cm-1": -44, "most_imaginary_at": "Γ", "highest_frequency_cm-1": 1007, "optical_frequencies_at_gamma_cm-1": [-44, 94, 124, 165, 170, 200, 209, 212, 257, 276, 279, 301, 304, 306, 347, 370, 374, 392, 407, 420, 457, 474, 521, 787, 831, 832, 853, 880, 926, 935], "highest_longitudinal_frequency_at_gamma_cm-1": 1007, "frequencies_at_zone_boundary_cm-1": {"q = (1/2, 1/2, 1/2)": [-24, 85, 97, 118, 121, 146, 159, 175, 188, 209, 237, 244, 257, 277, 288, 310, 326, 335, 370, 395, 407, 419, 429, 453, 476, 542, 781, 840, 845, 862, 918, 925, 966], "q = (1/2, 1/2, 0)": [24, 75, 102, 117, 128, 129, 133, 174, 190, 228, 236, 245, 264, 276, 301, 316, 336, 354, 366, 374, 384, 410, 428, 461, 506, 551, 805, 833, 854, 860, 894, 931, 986], "q = (0, 0, 1/2)": [31, 87, 97, 112, 128, 137, 162, 189, 194, 232, 239, 260, 269, 279, 284, 313, 315, 333, 375, 379, 400, 412, 412, 471, 498, 527, 795, 837, 845, 864, 921, 929, 974], "q = (1, 0, 1/2) ≡ (0, 1, 1/2)": [43, 87, 98, 120, 123, 131, 154, 158, 181, 207, 209, 243, 256, 269, 274, 290, 295, 353, 391, 397, 413, 421, 426, 446, 466, 554, 796, 822, 844, 861, 911, 926, 959], "q = (1, 0, 0) ≡ (0, 1, 0)": [61, 81, 114, 120, 128, 146, 147, 181, 192, 217, 246, 250, 269, 285, 300, 310, 313, 335, 374, 387, 398, 413, 416, 456, 457, 575, 787, 832, 862, 877, 880, 929, 998]}, "dispersion_cm-1": {"(ζ, 0, 0)": {"ζ = 0": [-36, 0, 0, 0, 94, 128, 170, 174, 200, 211, 220, 262, 276, 284, 304, 306, 347, 347, 370, 374, 399, 420, 439, 457, 521, 537, 818, 832, 853, 876, 880, 935, 966], "ζ = 1/2*": [40, 83, 96, 115, 124, 135, 142, 172, 176, 207, 241, 250, 253, 286, 306, 325, 329, 362, 365, 373, 381, 428, 429, 460, 485, 561, 807, 832, 857, 876, 880, 936, 975], "ζ = 1": [61, 81, 114, 120, 128, 146, 147, 181, 192, 217, 246, 250, 269, 285, 300, 310, 313, 335, 374, 387, 398, 413, 416, 456, 457, 575, 787, 832, 862, 877, 880, 929, 998]}, "(0, ζ, 0)": {"ζ = 0": [-44, 0, 0, 0, 94, 124, 165, 170, 207, 209, 212, 257, 279, 285, 301, 306, 319, 363, 374, 392, 395, 407, 420, 474, 486, 548, 787, 831, 851, 879, 880, 926, 1007], "ζ = 1/2*": [28, 49, 79, 92, 124, 131, 160, 176, 195, 221, 222, 242, 278, 284, 301, 304, 330, 347, 380, 384, 390, 402, 417, 470, 474, 562, 787, 832, 856, 878, 878, 929, 1003], "ζ = 1": [61, 81, 114, 120, 128, 146, 147, 181, 192, 217, 246, 250, 269, 285, 300, 310, 313, 335, 374, 387, 398, 413, 416, 456, 457, 575, 787, 832, 862, 877, 880, 929, 998]}, "(0, 0, ζ)": {"ζ = 0": [0, 0, 0, 12, 94, 124, 166, 170, 200, 209, 216, 262, 276, 299, 303, 304, 347, 369, 370, 374, 393, 420, 440, 457, 483, 521, 788, 832, 853, 874, 920, 935, 966], "ζ = 1/12*": [-17, 21, 31, 42, 97, 123, 162, 170, 201, 212, 217, 262, 277, 295, 302, 304, 346, 365, 372, 377, 394, 418, 434, 461, 484, 522, 788, 833, 852, 874, 920, 935, 966], "ζ = 1/4*": [15, 63, 71, 96, 121, 122, 152, 169, 207, 213, 233, 258, 275, 281, 295, 304, 335, 361, 370, 390, 393, 405, 422, 468, 491, 525, 791, 837, 846, 870, 921, 931, 971], "ζ = 1/2": [31, 87, 97, 112, 128, 137, 162, 189, 194, 232, 239, 260, 269, 279, 284, 313, 315, 333, 375, 379, 400, 412, 412, 471, 498, 527, 795, 837, 845, 864, 921, 929, 974]}}, "density_of_states": {"bin_width_cm-1": 100, "percent_of_modes": [8, 19, 18, 18, 13, 4, 0, 3, 11, 8, 0], "percent_imaginary": 0.6}, "mean_frequency_cm-1": null, "zero_point_energy_meV_per_atom": null, "vibrational_entropy_J_per_K_mol_atoms": null, "isochoric_heat_capacity_J_per_K_mol_atoms": null}, "structure": {"cell": {"a": 6.794, "b": 8.557, "c": 4.857, "beta": 103.97}, "sites": [["Li", "2a", 0, 0, 0], ["Sc", "2a", 0, 0.3798, 0], ["As", "4c", 0.2161, 0.7141, 0.409], ["O", "2b", 0, 0.7861, 0.5], ["O", "4c", 0.1116, 0.1957, 0.2814], ["O", "4c", 0.1755, 0.5415, 0.2506], ["O", "4c", 0.2475, 0.857, 0.1872]], "relaxed_in": "r²SCAN", "starting_structure": "a calculated one from the Materials Project"}, "ground_state": {"method": "r²SCAN", "program": "our DFT code", "energy_above_hull_meV_per_atom": 0, "magnetic_order": "none"}, "notes_on_the_results": {"notes": ["There are imaginary modes at 2 of the 6 wavevectors that were calculated. The lowest calculated mode is 44i cm⁻¹ at Γ. It has 49% of its kinetic energy on Li and 48% on O. Li moves furthest. So the crystal would distort at 0 K, unless zero-point motion prevents it. Heat can make such a structure stable, which harmonic phonons can't show.", "The sums over the modes don't count as values, since they need every mode to be real. With every imaginary mode, which is 0.6% of all, taken as a real one of the same size, the sums over the zone give a mean frequency of 401 cm⁻¹, a zero-point energy of 74.6 meV per atom, and at 298 K an entropy of 19.9 and a heat capacity of 18.1 J/(K·mol of atoms). The lowest gap in the spectrum runs from 575 to 780 cm⁻¹."]}, "run_times": {"this_property": ["Our DFT code, r²SCAN single point, 155 runs: from 10 s (11 atoms, 96 k-points) to 39 s (22 atoms, 48 k-points) on 4 vCPUs (AMD EPYC), summing to 61 min.", "Our DFT code, r²SCAN DFPT permittivity and Born charges with their ground state (11 atoms, 75 k-points, further k-points of its own for the field's response): 10 s on 16 vCPUs (AMD EPYC).", "phonopy, phonon spectrum and thermal properties from given force constants (11 atoms): 4 s on 4 vCPUs (AMD EPYC).", "phonopy, phonon density of states from given force constants (11 atoms): 3 s on 4 vCPUs (AMD EPYC).", "phonopy, phonon dispersion from given force constants (11 atoms): 1 s on 4 vCPUs (AMD EPYC).", "Together these used 4.1 vCPU-hours."]}}